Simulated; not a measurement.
{"formula": "Ba2MnAlS5", "space_group": "Cmc2_1", "property": "band gap", "method": {"name": "HSE06, without phonons or spin–orbit coupling", "program": "dft", "known_error": "In our tests on 44 magnetic insulators of 3d metals, HSE06 missed the measured gap, mostly an edge of absorption, by 0.7 eV on average, and was usually too wide."}, "notes": ["HSE06 can hold up moments and open a false gap in a compound that is really a metal, as many with one d electron or a mixed valence are.", "Coordinates of k are in the reciprocal axes of the conventional cell.", "The remaining notes are on the crystal's structure and ground state.", "r²SCAN+rVV10 can choose the wrong magnetic order, or give one to a crystal that really has none."], "caution": "The crystal's structure or ground state is in some doubt; see the notes after the results.", "structure": {"cell": {"a": 3.962, "b": 17.567, "c": 12.552}, "sites": [["Ba", "4a", 0, 0.119, 0], ["Ba", "4a", 0, 0.137, 0.3768], ["Mn", "4a", 0, 0.2094, 0.6622], ["Al", "4a", 0, 0.4297, 0.2504], ["S", "4a", 0, 0.0652, 0.6504], ["S", "4a", 0, 0.291, 0.0434], ["S", "4a", 0, 0.3105, 0.3117], ["S", "4a", 0, 0.3391, 0.6835], ["S", "4a", 0, 0.5015, 0.3937]], "relaxed_in": "r²SCAN+rVV10", "starting_structure": "a calculated one from the Alexandria database"}, "values": {"band_gap_eV": 0.78, "gap_type": "direct", "valence_top_at": "zone-boundary point k = (0, 0, 0.5)", "conduction_bottom_at": "zone-boundary point k = (0, 0, 0.5)", "least_direct_gap_eV": 0.78}, "ground_state": {"method": "r²SCAN+rVV10", "program": "dft", "energy_above_hull_meV_per_atom": 82, "band_gap_eV": 0.15, "magnetic_order": "antiferromagnetic"}, "notes_on_the_results": {"notes": ["The remaining notes are on the crystal's structure and ground state.", "Calculated moments can open a gap as narrow as this crystal's in one that is really a metal, as r²SCAN's do in TaSe₂, though a real gap may also be wider."]}, "run_times": {"this_property": ["HSE06 single point with band energies, 3 runs (18 atoms, 20 k-points, bands at 4 k-points, spin-polarised): 58 to 82 s each on 16 vCPUs (AMD EPYC), summing to 3.5 min.", "PBEsol+U single point, 2 runs (18 atoms, 10 k-points, spin-polarised): 11 to 15 s each on 4 vCPUs (AMD EPYC).", "PBEsol+U search for the lowest filling of the orbitals (18 atoms, 10 k-points, spin-polarised, light settings): 35 s on 4 vCPUs (AMD EPYC).", "Together these used 60 vCPU-minutes."]}}